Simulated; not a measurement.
{"formula": "LiCaBr3", "space_group": "P2_1/m", "property": "effective masses", "method": {"name": "r²SCAN+rVV10 without spin–orbit coupling or phonons, as the bare bands' conductivity masses, averaged over each edge's carriers at 300 K", "program": "The DFT code and BoltzTraP2 26.3.1", "known_error": "In our tests against HSE06 with spin–orbit coupling, r²SCAN's mean masses were 8% off for the electrons of 12 semiconductors and 13% off for the holes of nine, which were mostly too light."}, "notes": ["A carrier's mass is the harmonic mean over directions.", "The distance to the next band is the least at one k-point, among the states within 0.1 eV of the edge.", "The remaining notes are on the crystal's structure and ground state.", "The gap of a halide in r²SCAN+rVV10 is typically 25 to 35% too narrow, by our tests."], "caution": "The crystal's structure or ground state is in some doubt; see the notes after the results.", "structure": {"cell": {"a": 6.818, "b": 4.261, "c": 9.981, "beta": 93.91}, "sites": [["Li", "2e", 0.147, 0.25, 0.4194], ["Ca", "2e", 0.3876, 0.25, 0.8286], ["Br", "2e", 0.025, 0.25, 0.6601], ["Br", "2e", 0.4849, 0.25, 0.3382], ["Br", "2e", 0.7463, 0.25, 0.0023]], "relaxed_in": "r²SCAN+rVV10", "starting_structure": "a calculated one from the Alexandria database"}, "values": {"electron_mass_mₑ": 0.91, "electron_masses_by_direction_mₑ": {"along b": 0.49, "at 7° from [10−1]": 1.1, "at 26° from the normal to the bc plane": 2.8}, "electron_density_of_states_mass_mₑ": 1.1, "effective_density_of_conduction_states_at_300_K_per_cm3": 2.9e+19, "conduction_bottom_at": "Γ", "distance_to_the_next_conduction_band_eV": 0.2, "hole_mass_mₑ": 1.9, "hole_masses_by_direction_mₑ": {"along c": 1.0, "along b": 2.3, "normal to the bc plane": 5.6}, "hole_density_of_states_mass_mₑ": 2.1, "effective_density_of_valence_states_at_300_K_per_cm3": 7.9e+19, "valence_top_at": "Γ", "distance_to_the_next_valence_band_eV": 0.02}, "ground_state": {"method": "r²SCAN+rVV10", "program": "dft", "energy_above_hull_meV_per_atom": 15, "magnetic_order": "none"}, "notes_on_the_results": {"notes": ["The remaining notes are on the crystal's structure and ground state.", "Learned potentials relaxed some other structures of this formula and put them higher, and DFT didn't calculate them, so one may still be lower."]}, "run_times": {"this_property": ["r²SCAN+rVV10 single point with band energies, 5 runs (10 atoms, 36 k-points): from 6 s (bands at 320 k-points) to 11 s (bands at 273 k-points) on 16 vCPUs, summing to 44 s.", "BoltzTraP2, band interpolation and Boltzmann transport (10 atoms, 7 bands, 570 irreducible k-points): 7 s on 4 vCPUs (AMD EPYC).", "Together these used 12 vCPU-minutes."]}}